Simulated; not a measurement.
{"formula": "BaGa2Po4", "space_group": "I422", "property": "relaxed structure and formation energy", "method": {"name": "r²SCAN+rVV10", "program": "our DFT code", "known_error": "On compounds with a large volume per atom in our tests, it missed measured formation enthalpies by 0.06 eV per atom and volumes by 1.7% on average."}, "notes": ["A learned potential took the relaxation's first steps, and DFT finished it. No distortion of lower symmetry was looked for, except any that an order of spins or orbitals brings, so the crystal may be unstable against one.", "The values with spin–orbit coupling rest on a further run, with no atom moved. All the others leave it out. In our tests on six compounds, our DFT code and VASP differed by 0.01 eV per atom on average in the coupling's effect on the formation energy. The states at the Fermi level that it has with the coupling are averaged over about 0.1 eV.", "The hull is built from a list of measured and predicted phases of these elements, in the same method. Most of those were relaxed by a learned potential and then loosely by DFT, which in a few left the potential's cell as it was.", "Without spin–orbit coupling, which lowers free atoms of Tl, Pb, Bi and Po, the cohesive energy is too high.", "The density takes Po's mass number as 209.", "Nearly all the compounds of Po from which the hull is built are copies of like elements' compounds, so a missing competing phase is likelier than usual.", "Polonium has no stable isotope, so this crystal is radioactive.", "Without spin–orbit coupling, the gap in r²SCAN+rVV10 of a compound of Pb, Bi or Po can be far wider than the real one, as it is in PbTe and Bi₂Te₃.", "With spin–orbit coupling a gap in r²SCAN+rVV10 is usually too narrow, so it needn't be nearer the real one than the gap without."], "caution": "Some of these results are doubtful; see the notes after them.", "values": {"formation_energy_eV_per_atom": -0.696, "energy_above_hull_meV_per_atom": 6, "cohesive_energy_eV_per_atom": 3.28, "band_gap_eV": 0.1, "gap_is_direct": false, "least_direct_gap_eV": 0.64, "density_g_per_cm3": 7.12, "volume_Å3_per_atom": 37.06, "magnetic_order": "none", "formation_energy_with_spin_orbit_eV_per_atom": -0.607, "band_gap_with_spin_orbit_eV": 0.0, "states_at_fermi_level_with_spin_orbit_per_eV_per_atom": 0.05, "dimensions_of_bonding": 3, "is_polar": false, "nearest_neighbours_Å": {"Ga–Po": 2.74, "Ba–Po": 3.64}, "neighbours": {"Ba": "8 Po at 3.64 Å", "Ga": "4 Po at 2.74 Å [tetrahedron, angles 102 to 113°]", "Po": "2 Ga at 2.74 Å (78° apart) and 2 Ba at 3.64 Å"}, "shortest_distances_of_other_pairs_Å": {"Ga–Ga": 3.44, "Po–Po": 3.92}, "lowest_mixture_of_other_formulas": [{"formula": "GaPo", "space_group": "C2/m", "share_of_atoms": 0.381, "formation_energy_eV_per_atom": -0.25, "structure_is_by_analogy": true}, {"formula": "Ga2Po5", "space_group": "I4/m", "share_of_atoms": 0.333, "formation_energy_eV_per_atom": -0.164, "structure_is_by_analogy": true}, {"formula": "BaPo", "space_group": "Fm-3m", "share_of_atoms": 0.286, "formation_energy_eV_per_atom": -1.865, "structure_is_by_analogy": true}], "energy_above_that_mixture_meV_per_atom": -13}, "structure": {"cell": {"a": 8.683, "c": 6.882}, "sites": [["Ba", "2a", 0, 0, 0], ["Ga", "4c", 0, 0.5, 0], ["Po", "8j", 0.1739, 0.6739, 0.25]], "relaxed_in": "r²SCAN+rVV10", "before_relaxation": {"source": "a calculated one, made by putting other elements into a structure from the Materials Project or the Crystallography Open Database, with its cell estimated from like compounds, by learned potentials and a fit to DFT's volumes", "space_group": "I422", "cell": {"a": 8.812, "c": 6.928}, "sites": [["Ba", "2a", 0, 0, 0], ["Ga", "4c", 0, 0.5, 0], ["Po", "8j", 0.1712, 0.6712, 0.25]]}}, "notes_on_the_results": {"notes": ["With a gap as narrow as this crystal's, r²SCAN+rVV10 can put the wrong valley lowest, as it does in Ge.", "The formation energy is relative to bcc Ba, α-Ga and simple cubic Po.", "The crystal lies 6 meV per atom above another structure of this formula, one built by analogy with a form of BaAl₂Te₄, in space group P4/nbm. That structure has a formation energy of −0.702 eV per atom and 37.4 Å³ per atom, and is listed with 14 atoms in its primitive cell. On its own mesh of k-points, that structure's gap is 0.1 eV in r²SCAN+rVV10 (a full calculation, which looks between those k-points, may find it up to 1 eV narrower, or closed).", "The relaxed crystal is itself among the listed phases, one built by analogy with a form of BaGa₂Te₄.", "No moments survive from a start with parallel spins.", "The band gap is indirect, from Γ to the zone-boundary point k = (1, 0, 0). The least direct gap lies at the zone-boundary point k = (1, 0, 0). Here k is in the reciprocal axes of the conventional cell.", "With spin–orbit coupling it has no gap, as the valence and conduction bands overlap by at least 0.43 eV."]}, "run_times": {"relaxation_and_ground_state": ["Our DFT code, r²SCAN+rVV10 single point, 4 runs (7 atoms): from 6 s (45 k-points, light settings) to 23 s (32 k-points, spin-polarised) on 4 vCPUs, summing to 68 s.", "Our DFT code, r²SCAN+rVV10 relaxation, 2 runs (7 atoms): 72 s (192 k-points, 4 steps) and 2.9 min (96 k-points, 13 steps) on 4 vCPUs (Intel Xeon 6975P-C).", "Our DFT code, r²SCAN+rVV10 single point with band energies, 2 runs (7 atoms, 96 k-points): 19 s (bands at 6 k-points) and 98 s (bands at 59 k-points) on 4 vCPUs (Intel Xeon).", "Our DFT code, r²SCAN+rVV10+SOC single point with band energies (7 atoms, 45 k-points, bands at 9 k-points): 1.7 min on 4 vCPUs (AMD EPYC).", "Our DFT code, r²SCAN+rVV10+SOC single point with density of states (7 atoms, 5×5×5 k-mesh, 10×10×10 k-mesh for the density of states): 75 s on 16 vCPUs (AMD EPYC).", "Together these used 56 vCPU-minutes."]}}